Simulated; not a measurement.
{"material": "amorphous Al₀.₈Lu₀.₂O₁.₅ on Si", "family": "amorphous insulators on silicon, germanium and other cubic channels", "design": {"channel": "Si", "host": "Al", "guest": "Lu", "share": 0.2, "nitrogen": 0}, "what": "one periodic stack of amorphous Al₀.₈Lu₀.₂O₁.₅ and Si(001), with two interfaces", "formula": "Al40Lu10O91Si88", "method": "A stack is periodic, with two abrupt interfaces on Si(001), and has no native oxide, interlayer, hydrogen or fixed charge. The insulator has just enough extra anions to take the electrons of the faces' cut bonds. The insulator was melted and quenched between the faces by the learned potential PET-MAD, with every mass set to 25 u, under restraints that keep the channel whole, its back bonds free of anions, the anions apart and the film unpolarised. Then r²SCAN relaxed it for up to about eight steps at one k-point, with the channel's inner planes held, and lined up the two sides by the potentials at their atoms. The insulator's edges are medians over 6 cells of the glass alone, which PET-MAD quenched and r²SCAN relaxed. They are from PBE0 with 1/ε∞ of exact exchange, in one snapshot of PET-MAD's zero-point and 300 K vibrations. The channel's edges are HSE06's at r²SCAN's lattice, with the valence edge raised as spin–orbit coupling raises r²SCAN's. The code is our DFT code, but for the channel's lattice and spin–orbit shift and the glass's ε∞, which are VASP's.", "check_against_measurements": {"summary": "This method failed its check, against internal photoemission from one group on 12 channels and photoemission from seven groups on silicon. Between channels, a change in the insulator's conduction edge over the channel's valence edge was 0.68 eV off (root mean square), where 0.5 was allowed and predicting no change gives 0.70. A change of insulator was 0.69 eV off for electrons, against 0.64, and 0.87 for holes, against 0.92. Without silica, both were about twice as far off as predicting no change. Against internal photoemission, the conduction edges of insulators other than silica lay 0.5 eV too low on silicon, on average, and 0.5 eV too high on germanium. Barriers for holes were 0.7 eV too high on average, and Al₂O₃'s and HfO₂'s on silicon 0.9 to 2.3 eV too high. Nine of the alloy channels weren't compared, SiGe among them. The channel's gap, which the barrier for electrons subtracts, is unchecked, as are the density, the permittivity and the bonds.", "properties": {}}, "caveats": ["The potential feels no long-range field, and it sets where the ions near the interface end up, and so the interface's dipole. Melting eight pairs again in r²SCAN moved their mean barriers by up to 0.7 eV, and the standard errors leave that out.", "A stack has a gap if r²SCAN gives it over 0.3 eV at its one k-point. The others are averaged in, and the mean is unsound if they are the majority.", "By our own rule, a cell is partly crystallised if its cations' strongest Bragg peak is over half a perfect crystal's. Glassy ones have 0.15 to 0.4 of it, and some lie between.", "The hybrid's gaps of these glasses can miss those of real films by about 2 eV either way. Silica's is 9.9 eV against a measured 8.9 (Afanas'ev and Stesmans, 2000)."], "why_null": "On silicon, melts by this potential put the conduction edges of Al₂O₃, AlN and ZrO₂ 0.9 to 1.7 eV below those from internal photoemission, so such melts' barriers are left null where the cations are mostly Al or mostly Zr.", "against_photoemission": "This very pair wasn't compared. In the check's Al₂O₃ on Si, the insulator's conduction edge over the channel's valence edge is 1.37 eV below the median of 4 series of measurements (whose values span 0.6 eV), and the barrier for holes is 1.87 eV above the median of 6 series of measurements (whose values span 1.0 eV). This design may miss by another amount.", "this_stack": {"electron_barrier_ev": null, "hole_barrier_ev": null, "r2scan_gap_at_one_k_point_ev": 0.629}, "mean_of_all_stacks": {"electron_barrier_ev": null, "hole_barrier_ev": null, "percent_with_a_gap": 80.0}, "partly_crystallised": false, "strongest_bragg_peak_of_the_cations": 0.201, "mean_atom_of_the_channel_faces": {"bonds_to_insulator_anions": 1.938, "bonds_to_insulator_cations": 0.0, "bonds_along_the_face": 0.0, "share_with_under_four_bonds": 0.062}, "largest_force_left_ev_angstrom": 0.043, "quench_ps": 13.8, "structure_from_learned_potential": {"lattice_angstrom": [[10.88, 0.0, 0.0], [0.0, 10.88, 0.0], [0.0, 0.0, 30.463]], "sites_fractional": [["Si", 0.0182, 0.015, 0.4502], ["Si", 0.2301, 0.2236, 0.4494], ["Si", 0.0051, 0.5366, 0.446], ["Si", 0.2211, 0.7317, 0.4477], ["Si", 0.5284, 0.0196, 0.4451], ["Si", 0.7325, 0.2252, 0.4499], ["Si", 0.5331, 0.5171, 0.4488], ["Si", 0.7399, 0.7313, 0.4456], ["Si", 0.1204, 0.3758, 0.4075], ["Si", 0.3776, 0.1253, 0.4036], ["Si", 0.124, 0.8771, 0.4024], ["Si", 0.3764, 0.6231, 0.4075], ["Si", 0.6306, 0.3716, 0.4036], ["Si", 0.8763, 0.1221, 0.4046], ["Si", 0.633, 0.8774, 0.4021], ["Si", 0.8735, 0.6308, 0.3971], ["Si", 0.9984, 0.2514, 0.3596], ["Si", 0.2521, 0.0003, 0.358], ["Si", 0.0024, 0.7557, 0.3558], ["Si", 0.2509, 0.499, 0.3607], ["Si", 0.4999, 0.2529, 0.3583], ["Si", 0.7551, 0.001, 0.3573], ["Si", 0.4987, 0.7499, 0.3596], ["Si", 0.7499, 0.4963, 0.3566], ["Si", 0.125, 0.125, 0.3125], ["Si", 0.375, 0.375, 0.3125], ["Si", 0.125, 0.625, 0.3125], ["Si", 0.375, 0.875, 0.3125], ["Si", 0.625, 0.125, 0.3125], ["Si", 0.875, 0.375, 0.3125], ["Si", 0.625, 0.625, 0.3125], ["Si", 0.875, 0.875, 0.3125], ["Si", 0.0, 0.0, 0.2679], ["Si", 0.25, 0.25, 0.2679], ["Si", 0.0, 0.5, 0.2679], ["Si", 0.25, 0.75, 0.2679], ["Si", 0.5, 0.0, 0.2679], ["Si", 0.75, 0.25, 0.2679], ["Si", 0.5, 0.5, 0.2679], ["Si", 0.75, 0.75, 0.2679], ["Si", 0.125, 0.375, 0.2232], ["Si", 0.375, 0.125, 0.2232], ["Si", 0.125, 0.875, 0.2232], ["Si", 0.375, 0.625, 0.2232], ["Si", 0.625, 0.375, 0.2232], ["Si", 0.875, 0.125, 0.2232], ["Si", 0.625, 0.875, 0.2232], ["Si", 0.875, 0.625, 0.2232], ["Si", 0.0, 0.25, 0.1786], ["Si", 0.25, 0.0, 0.1786], ["Si", 0.0, 0.75, 0.1786], ["Si", 0.25, 0.5, 0.1786], ["Si", 0.5, 0.25, 0.1786], ["Si", 0.75, 0.0, 0.1786], ["Si", 0.5, 0.75, 0.1786], ["Si", 0.75, 0.5, 0.1786], ["Si", 0.125, 0.125, 0.1339], ["Si", 0.375, 0.375, 0.1339], ["Si", 0.125, 0.625, 0.1339], ["Si", 0.375, 0.875, 0.1339], ["Si", 0.625, 0.125, 0.1339], ["Si", 0.875, 0.375, 0.1339], ["Si", 0.625, 0.625, 0.1339], ["Si", 0.875, 0.875, 0.1339], ["Si", 0.9977, 0.0015, 0.089], ["Si", 0.2477, 0.2552, 0.0881], ["Si", 0.0048, 0.498, 0.088], ["Si", 0.2522, 0.7468, 0.0898], ["Si", 0.5008, 0.0045, 0.0889], ["Si", 0.7539, 0.2498, 0.0915], ["Si", 0.499, 0.5043, 0.0896], ["Si", 0.7496, 0.7537, 0.0877], ["Si", 0.1326, 0.3808, 0.0397], ["Si", 0.3846, 0.1438, 0.0446], ["Si", 0.1349, 0.8853, 0.0464], ["Si", 0.3781, 0.6277, 0.0433], ["Si", 0.6418, 0.3902, 0.05], ["Si", 0.8768, 0.1303, 0.0451], ["Si", 0.6291, 0.883, 0.0431], ["Si", 0.8821, 0.6314, 0.0441], ["Si", 0.9807, 0.272, 0.9999], ["Si", 0.2802, 0.9953, 0.0045], ["Si", 0.0441, 0.7255, 0.0087], ["Si", 0.2473, 0.523, 0.9933], ["Si", 0.5367, 0.2605, 0.0041], ["Si", 0.7284, 0.0358, 0.9999], ["Si", 0.4792, 0.7805, 0.0018], ["Si", 0.7812, 0.4885, 0.0003], ["O", 0.2207, 0.0504, 0.9616], ["O", 0.4571, 0.1734, 0.7365], ["Al", 0.8945, 0.4769, 0.8177], ["O", 0.1375, 0.6308, 0.9847], ["O", 0.0677, 0.278, 0.7308], ["O", 0.7823, 0.5531, 0.7144], ["O", 0.7467, 0.8346, 0.5873], ["O", 0.5535, 0.9659, 0.794], ["Al", 0.5611, 0.5853, 0.842], ["O", 0.2855, 0.5745, 0.7857], ["O", 0.4743, 0.9437, 0.4855], ["Al", 0.0728, 0.2578, 0.7879], ["O", 0.5403, 0.7286, 0.633], ["Al", 0.7433, 0.6427, 0.7634], ["O", 0.2678, 0.2735, 0.4988], ["Al", 0.5387, 0.2394, 0.6123], ["Al", 0.4777, 0.9991, 0.845], ["O", 0.5969, 0.6824, 0.7293], ["Al", 0.3825, 0.451, 0.8972], ["O", 0.2552, 0.4147, 0.8614], ["O", 0.1254, 0.2108, 0.564], ["O", 0.4788, 0.4496, 0.7465], ["O", 0.4076, 0.6187, 0.8744], ["Al", 0.4743, 0.33, 0.7075], ["O", 0.5417, 0.388, 0.6529], ["O", 0.7328, 0.5272, 0.9494], ["Al", 0.496, 0.7433, 0.8994], ["Al", 0.6957, 0.4397, 0.6744], ["Al", 0.8449, 0.665, 0.6763], ["O", 0.1357, 0.1341, 0.6552], ["Al", 0.4225, 0.5965, 0.7544], ["O", 0.4149, 0.283, 0.8874], ["Al", 0.5646, 0.4726, 0.5492], ["Al", 0.5658, 0.053, 0.7421], ["O", 0.1197, 0.125, 0.4623], ["O", 0.3011, 0.9282, 0.6374], ["O", 0.0337, 0.9835, 0.8987], ["Lu", 0.9825, 0.174, 0.611], ["O", 0.2331, 0.0409, 0.7417], ["Al", 0.7768, 0.2697, 0.5523], ["Al", 0.9291, 0.9393, 0.6919], ["O", 0.8115, 0.7464, 0.4929], ["O", 0.0815, 0.8825, 0.6785], ["O", 0.6251, 0.1245, 0.4631], ["O", 0.57, 0.0832, 0.8801], ["O", 0.5381, 0.3508, 0.9621], ["O", 0.9477, 0.8502, 0.8297], ["O", 0.5271, 0.0634, 0.5984], ["O", 0.8632, 0.0764, 0.6673], ["Al", 0.3982, 0.9707, 0.5956], ["O", 0.6637, 0.535, 0.7992], ["O", 0.3827, 0.2675, 0.5886], ["O", 0.482, 0.7041, 0.7988], ["O", 0.9352, 0.6648, 0.5661], ["O", 0.7358, 0.8011, 0.7807], ["O", 0.843, 0.5183, 0.8688], ["O", 0.636, 0.626, 0.4566], ["Al", 0.1092, 0.105, 0.9278], ["O", 0.3751, 0.8854, 0.992], ["O", 0.6395, 0.1716, 0.6543], ["O", 0.6034, 0.272, 0.8124], ["O", 0.9988, 0.6087, 0.6755], ["Al", 0.126, 0.9362, 0.7603], ["Al", 0.7193, 0.0918, 0.9029], ["O", 0.9678, 0.9643, 0.7469], ["O", 0.0955, 0.3852, 0.6528], ["O", 0.9314, 0.5047, 0.4928], ["O", 0.3703, 0.7016, 0.7117], ["Al", 0.6828, 0.6901, 0.5997], ["O", 0.0484, 0.4154, 0.8076], ["O", 0.2728, 0.6392, 0.631], ["O", 0.8343, 0.3391, 0.6713], ["O", 0.1178, 0.6271, 0.4615], ["Lu", 0.1799, 0.7163, 0.6886], ["Al", 0.3257, 0.1402, 0.7706], ["Al", 0.9045, 0.8886, 0.8852], ["Lu", 0.2903, 0.7515, 0.8266], ["O", 0.8018, 0.0052, 0.8649], ["O", 0.1238, 0.7685, 0.7588], ["Al", 0.3564, 0.8954, 0.5178], ["Lu", 0.9958, 0.5091, 0.608], ["O", 0.834, 0.3745, 0.7776], ["Lu", 0.9526, 0.4326, 0.7182], ["O", 0.9074, 0.6158, 0.7836], ["O", 0.7703, 0.0134, 0.9499], ["O", 0.0192, 0.2104, 0.9544], ["O", 0.9121, 0.3532, 0.5713], ["Al", 0.1505, 0.98, 0.6393], ["O", 0.1203, 0.649, 0.8394], ["O", 0.6549, 0.3271, 0.7201], ["O", 0.7222, 0.0931, 0.7402], ["O", 0.756, 0.5821, 0.6362], ["O", 0.6306, 0.3282, 0.5706], ["O", 0.8068, 0.1252, 0.5768], ["O", 0.6202, 0.139, 0.9938], ["Al", 0.182, 0.5035, 0.8223], ["O", 0.2548, 0.7992, 0.4932], ["O", 0.4104, 0.8227, 0.567], ["O", 0.7014, 0.2576, 0.902], ["Al", 0.5788, 0.8166, 0.7686], ["Lu", 0.8247, 0.986, 0.7942], ["O", 0.8694, 0.7605, 0.916], ["Al", 0.6643, 0.3762, 0.7766], ["O", 0.3192, 0.3267, 0.6838], ["Al", 0.837, 0.6114, 0.5242], ["O", 0.1501, 0.4689, 0.5684], ["O", 0.2343, 0.2582, 0.7953], ["Al", 0.7552, 0.1961, 0.6941], ["O", 0.6896, 0.5847, 0.5522], ["Al", 0.1685, 0.267, 0.6848], ["Al", 0.7837, 0.6349, 0.9012], ["O", 0.5218, 0.7331, 0.9546], ["Al", 0.6518, 0.3981, 0.9246], ["O", 0.5422, 0.9062, 0.715], ["Al", 0.2899, 0.2458, 0.8525], ["O", 0.8247, 0.8203, 0.6804], ["O", 0.8764, 0.3772, 0.9887], ["O", 0.4472, 0.543, 0.5803], ["O", 0.1823, 0.9266, 0.8178], ["O", 0.0049, 0.1263, 0.8114], ["Al", 0.0177, 0.726, 0.8031], ["O", 0.9683, 0.9571, 0.4947], ["O", 0.3123, 0.4811, 0.9491], ["Lu", 0.7093, 0.0093, 0.6198], ["O", 0.0302, 0.9737, 0.5986], ["Lu", 0.2986, 0.4354, 0.6178], ["Lu", 0.9254, 0.865, 0.5529], ["Al", 0.4019, 0.6884, 0.6003], ["Al", 0.0965, 0.0358, 0.8469], ["O", 0.7912, 0.2752, 0.4954], ["O", 0.314, 0.0315, 0.549], ["Al", 0.2816, 0.1914, 0.5507], ["O", 0.6405, 0.6908, 0.8772], ["O", 0.4248, 0.8628, 0.8697], ["O", 0.5102, 0.4566, 0.4962], ["O", 0.5598, 0.4547, 0.8811], ["Lu", 0.0716, 0.3556, 0.523], ["Al", 0.5098, 0.7622, 0.6894], ["O", 0.3756, 0.1099, 0.8256], ["O", 0.1751, 0.1542, 0.8778], ["Al", 0.5614, 0.2475, 0.8654]]}, "structure_after_r2scan": {"lattice_angstrom": [[10.88, 0.0, 0.0], [0.0, 10.88, 0.0], [0.0, 0.0, 30.463]], "sites_fractional": [["Si", 0.0108, 0.0074, 0.4481], ["Si", 0.2229, 0.2164, 0.448], ["Si", 0.0008, 0.5287, 0.4443], ["Si", 0.2154, 0.7258, 0.445], ["Si", 0.5227, 0.0136, 0.4443], ["Si", 0.7263, 0.2199, 0.4478], ["Si", 0.5268, 0.5114, 0.4467], ["Si", 0.7348, 0.7234, 0.4442], ["Si", 0.1178, 0.371, 0.4065], ["Si", 0.373, 0.121, 0.4031], ["Si", 0.12, 0.8731, 0.4011], ["Si", 0.3725, 0.6196, 0.4063], ["Si", 0.6268, 0.3681, 0.4024], ["Si", 0.8717, 0.1181, 0.4036], ["Si", 0.6301, 0.8735, 0.4019], ["Si", 0.87, 0.6257, 0.3961], ["Si", 0.9955, 0.2477, 0.3589], ["Si", 0.2489, 0.9972, 0.3573], ["Si", 0.9989, 0.7519, 0.3551], ["Si", 0.2481, 0.4966, 0.3597], ["Si", 0.4967, 0.2489, 0.3577], ["Si", 0.7513, 0.9977, 0.3566], ["Si", 0.4968, 0.7471, 0.3591], ["Si", 0.7463, 0.493, 0.3557], ["Si", 0.125, 0.125, 0.3125], ["Si", 0.375, 0.375, 0.3125], ["Si", 0.125, 0.625, 0.3125], ["Si", 0.375, 0.875, 0.3125], ["Si", 0.625, 0.125, 0.3125], ["Si", 0.875, 0.375, 0.3125], ["Si", 0.625, 0.625, 0.3125], ["Si", 0.875, 0.875, 0.3125], ["Si", 0.0, 0.0, 0.2679], ["Si", 0.25, 0.25, 0.2679], ["Si", 0.0, 0.5, 0.2679], ["Si", 0.25, 0.75, 0.2679], ["Si", 0.5, 0.0, 0.2679], ["Si", 0.75, 0.25, 0.2679], ["Si", 0.5, 0.5, 0.2679], ["Si", 0.75, 0.75, 0.2679], ["Si", 0.125, 0.375, 0.2232], ["Si", 0.375, 0.125, 0.2232], ["Si", 0.125, 0.875, 0.2232], ["Si", 0.375, 0.625, 0.2232], ["Si", 0.625, 0.375, 0.2232], ["Si", 0.875, 0.125, 0.2232], ["Si", 0.625, 0.875, 0.2232], ["Si", 0.875, 0.625, 0.2232], ["Si", 0.0, 0.25, 0.1786], ["Si", 0.25, 0.0, 0.1786], ["Si", 0.0, 0.75, 0.1786], ["Si", 0.25, 0.5, 0.1786], ["Si", 0.5, 0.25, 0.1786], ["Si", 0.75, 0.0, 0.1786], ["Si", 0.5, 0.75, 0.1786], ["Si", 0.75, 0.5, 0.1786], ["Si", 0.125, 0.125, 0.1339], ["Si", 0.375, 0.375, 0.1339], ["Si", 0.125, 0.625, 0.1339], ["Si", 0.375, 0.875, 0.1339], ["Si", 0.625, 0.125, 0.1339], ["Si", 0.875, 0.375, 0.1339], ["Si", 0.625, 0.625, 0.1339], ["Si", 0.875, 0.875, 0.1339], ["Si", 0.9972, 0.0012, 0.0891], ["Si", 0.2474, 0.2537, 0.0879], ["Si", 0.0042, 0.4973, 0.0876], ["Si", 0.2525, 0.7449, 0.0896], ["Si", 0.5004, 0.0035, 0.0883], ["Si", 0.7535, 0.2494, 0.0912], ["Si", 0.4993, 0.5037, 0.0893], ["Si", 0.7489, 0.753, 0.0877], ["Si", 0.1287, 0.3768, 0.0392], ["Si", 0.38, 0.1391, 0.0436], ["Si", 0.134, 0.8846, 0.0466], ["Si", 0.3761, 0.6245, 0.0424], ["Si", 0.6375, 0.3858, 0.049], ["Si", 0.874, 0.1268, 0.0444], ["Si", 0.6268, 0.8793, 0.0421], ["Si", 0.8754, 0.6268, 0.0429], ["Si", 0.9771, 0.267, 0.9992], ["Si", 0.2776, 0.99, 0.0025], ["Si", 0.0457, 0.7188, 0.0118], ["Si", 0.2423, 0.5184, 0.9936], ["Si", 0.5319, 0.254, 0.0039], ["Si", 0.725, 0.0324, 0.9992], ["Si", 0.4763, 0.777, 0.0009], ["Si", 0.7769, 0.48, 0.9988], ["O", 0.2124, 0.0373, 0.9594], ["O", 0.4409, 0.1547, 0.7346], ["Al", 0.877, 0.4592, 0.8168], ["O", 0.1344, 0.629, 0.9841], ["O", 0.0523, 0.2623, 0.7289], ["O", 0.7632, 0.5366, 0.713], ["O", 0.732, 0.8176, 0.5851], ["O", 0.5384, 0.9501, 0.7927], ["Al", 0.5459, 0.5712, 0.8413], ["O", 0.2716, 0.5561, 0.7839], ["O", 0.4705, 0.9365, 0.4849], ["Al", 0.0612, 0.2397, 0.7859], ["O", 0.5259, 0.711, 0.6316], ["Al", 0.7257, 0.626, 0.7621], ["O", 0.2584, 0.2616, 0.4981], ["Al", 0.5239, 0.2244, 0.6108], ["Al", 0.4649, 0.9852, 0.8441], ["O", 0.5767, 0.6642, 0.7286], ["Al", 0.3687, 0.4366, 0.8967], ["O", 0.243, 0.4004, 0.8599], ["O", 0.1122, 0.1933, 0.5619], ["O", 0.4675, 0.4314, 0.7454], ["O", 0.394, 0.606, 0.8743], ["Al", 0.4591, 0.3113, 0.7059], ["O", 0.5265, 0.3704, 0.6513], ["O", 0.7222, 0.5158, 0.9483], ["Al", 0.4845, 0.7309, 0.8989], ["Al", 0.6798, 0.4211, 0.6729], ["Al", 0.8297, 0.6457, 0.6747], ["O", 0.1192, 0.1144, 0.654], ["Al", 0.4097, 0.5798, 0.7527], ["O", 0.4008, 0.2678, 0.8869], ["Al", 0.5519, 0.4578, 0.5472], ["Al", 0.55, 0.0349, 0.7404], ["O", 0.1116, 0.1183, 0.46], ["O", 0.2843, 0.9098, 0.6355], ["O", 0.0206, 0.9712, 0.8977], ["Lu", 0.9693, 0.1594, 0.609], ["O", 0.2164, 0.0231, 0.7418], ["Al", 0.763, 0.2547, 0.5503], ["Al", 0.9121, 0.9204, 0.6898], ["O", 0.8056, 0.7346, 0.4921], ["O", 0.0618, 0.8618, 0.6746], ["O", 0.6184, 0.1204, 0.4614], ["O", 0.5587, 0.0701, 0.8787], ["O", 0.5266, 0.3416, 0.9611], ["O", 0.9323, 0.8326, 0.8283], ["O", 0.5117, 0.047, 0.5971], ["O", 0.8472, 0.0578, 0.6651], ["Al", 0.3832, 0.9539, 0.5946], ["O", 0.6453, 0.5209, 0.798], ["O", 0.3682, 0.2514, 0.5872], ["O", 0.4643, 0.6893, 0.7977], ["O", 0.9234, 0.6491, 0.5653], ["O", 0.7192, 0.7846, 0.7782], ["O", 0.8264, 0.5037, 0.8675], ["O", 0.6286, 0.621, 0.4553], ["Al", 0.0983, 0.0929, 0.9268], ["O", 0.3755, 0.8836, 0.9891], ["O", 0.6255, 0.1553, 0.6522], ["O", 0.5822, 0.259, 0.811], ["O", 0.9834, 0.587, 0.6751], ["Al", 0.1085, 0.9202, 0.7611], ["Al", 0.7082, 0.0803, 0.9016], ["O", 0.9515, 0.9452, 0.7448], ["O", 0.085, 0.3624, 0.6484], ["O", 0.9251, 0.4943, 0.4906], ["O", 0.353, 0.6824, 0.7098], ["Al", 0.6692, 0.673, 0.5982], ["O", 0.0317, 0.397, 0.8055], ["O", 0.2577, 0.6215, 0.6291], ["O", 0.8201, 0.3222, 0.6707], ["O", 0.1106, 0.6229, 0.4587], ["Lu", 0.1622, 0.6989, 0.6873], ["Al", 0.3113, 0.1228, 0.7696], ["Al", 0.8916, 0.8756, 0.8838], ["Lu", 0.2764, 0.7325, 0.8267], ["O", 0.789, 0.992, 0.8632], ["O", 0.1059, 0.7528, 0.7572], ["Al", 0.3519, 0.8838, 0.5161], ["Lu", 0.9827, 0.4903, 0.6067], ["O", 0.8127, 0.3602, 0.7765], ["Lu", 0.933, 0.4163, 0.7194], ["O", 0.891, 0.5975, 0.7818], ["O", 0.7648, 0.0065, 0.9488], ["O", 0.0149, 0.2023, 0.954], ["O", 0.8979, 0.3364, 0.5701], ["Al", 0.1338, 0.9614, 0.6371], ["O", 0.1047, 0.6296, 0.8373], ["O", 0.6386, 0.3078, 0.7184], ["O", 0.7065, 0.0736, 0.738], ["O", 0.7414, 0.5633, 0.6345], ["O", 0.6158, 0.3119, 0.5682], ["O", 0.7929, 0.1089, 0.5736], ["O", 0.617, 0.1352, 0.9918], ["Al", 0.1671, 0.485, 0.8202], ["O", 0.2496, 0.7912, 0.4906], ["O", 0.3991, 0.8068, 0.5654], ["O", 0.6885, 0.2463, 0.9003], ["Al", 0.561, 0.8002, 0.7673], ["Lu", 0.809, 0.9668, 0.7924], ["O", 0.8552, 0.7481, 0.9144], ["Al", 0.6406, 0.3629, 0.7745], ["O", 0.3041, 0.3092, 0.6825], ["Al", 0.827, 0.5969, 0.5228], ["O", 0.1359, 0.4521, 0.5665], ["O", 0.2222, 0.2443, 0.7935], ["Al", 0.7394, 0.1783, 0.6925], ["O", 0.6788, 0.5689, 0.5502], ["Al", 0.1534, 0.2483, 0.683], ["Al", 0.7706, 0.6223, 0.8999], ["O", 0.5164, 0.7249, 0.9537], ["Al", 0.6399, 0.3871, 0.9234], ["O", 0.5226, 0.8881, 0.7141], ["Al", 0.2778, 0.232, 0.8511], ["O", 0.8085, 0.8008, 0.6784], ["O", 0.874, 0.372, 0.9861], ["O", 0.4342, 0.5269, 0.5782], ["O", 0.1679, 0.9075, 0.818], ["O", 0.996, 0.1067, 0.8088], ["Al", 0.0018, 0.7077, 0.8017], ["O", 0.9589, 0.9481, 0.4923], ["O", 0.3009, 0.4731, 0.9484], ["Lu", 0.6952, 0.994, 0.617], ["O", 0.0159, 0.9589, 0.5956], ["Lu", 0.2811, 0.4178, 0.6162], ["Lu", 0.9108, 0.8509, 0.5499], ["Al", 0.3872, 0.6713, 0.5986], ["Al", 0.0856, 0.0213, 0.8463], ["O", 0.7855, 0.2673, 0.4938], ["O", 0.3032, 0.0164, 0.5473], ["Al", 0.2686, 0.1752, 0.549], ["O", 0.6269, 0.6766, 0.8757], ["O", 0.4126, 0.8487, 0.8686], ["O", 0.502, 0.4471, 0.4934], ["O", 0.5447, 0.4401, 0.8799], ["Lu", 0.0575, 0.3389, 0.5209], ["Al", 0.4923, 0.7442, 0.6879], ["O", 0.3612, 0.0946, 0.8246], ["O", 0.1614, 0.1421, 0.8762], ["Al", 0.5475, 0.235, 0.8647]]}, "definitions": "The barrier for holes is the channel's valence edge less the insulator's, and that for electrons is the insulator's conduction edge less the channel's. By our own rule, the glass's valence edge passes over one filled level for every 20 anions, which in oxides usually puts it 0.2 to 0.7 eV under the highest, and with nitrogen can put it further. Its conduction edge passes over up to as many empty levels that are spread over fewer than ten atoms.", "run_times": ["r²SCAN and HSE06 on the channel's crystal in our DFT code (8 atoms): 26 s on 16 vCPUs (Intel Xeon).", "melt, quench and vibrations of the glass with PET-MAD, 6 runs (115 atoms): 2,633 to 2,758 s each on 4 vCPUs (AMD EPYC).", "r²SCAN relaxation of the glass in our DFT code, 6 runs (115 atoms): 88 to 269 s each on 16 vCPUs (AMD EPYC).", "levels of the glass in our DFT code, once with HSE06 and twice with dielectric-dependent PBE0, 6 runs (115 atoms): 212 to 676 s each on 16 vCPUs (AMD EPYC, Intel Xeon).", "melt and quench of the insulator on the channel with PET-MAD, 10 runs (229 atoms): 524 to 1,152 s each on 16 vCPUs (AMD EPYC, Intel Xeon).", "r²SCAN relaxation of the stack in our DFT code, 10 runs (229 atoms): 95 to 261 s each on 16 vCPUs (AMD EPYC, Intel Xeon)."]}